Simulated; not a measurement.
{"formula": "La(OH)3", "space_group": "P6_3/m", "property": "dielectric response", "method": {"name": "r²SCAN perturbation theory, at 0 K", "program": "dft", "known_error": "In our tests against measurements, in r²SCAN, electronic permittivities of main-group and closed-shell compounds were typically 4% too high (65 crystals), but no tested crystal was molecular or hydrogen-bonded."}, "notes": ["Harmonic stretches of bonds to H lie several per cent above the real ones.", "The indices and the reflectance, at normal incidence, hold well below the gap and above the vibrations, and the polarisability is by Clausius and Mossotti's relation. A single permittivity is a mean over directions, and the single index and the reflectance follow from the mean electronic permittivity. The principal indices are listed lowest first, and the birefringence is their spread.", "Tensors have x along a and y in the plane of a and b, and a Born tensor is that of the atom at its site's listed position, with a row for each direction of the field.", "The listed frequencies are harmonic, at Γ and transverse, with each degenerate set given once. Stability away from Γ wasn't calculated.", "The remaining notes are on the crystal's structure and ground state.", "The gap in r²SCAN is typically 20 to 30% too narrow, by our tests."], "caution": "Some of these results are doubtful; see the notes after them.", "structure": {"cell": {"a": 6.552, "c": 3.841}, "sites": [["La", "2c", "1/3", "2/3", 0.25], ["O", "6h", 0.3913, 0.082, 0.25], ["H", "6h", 0.2762, 0.1324, 0.25]], "relaxed_in": "r²SCAN", "starting_structure": "a calculated one from the Materials Project"}, "values": {"static_permittivity": null, "electronic_permittivity": 3.17, "ionic_permittivity": null, "refractive_index": 1.78, "principal_refractive_indices": [1.76, 1.76, 1.821], "birefringence": 0.061, "reflectance_below_the_gap": 0.079, "electronic_polarisability_Å3_per_formula_unit": 7.15, "static_permittivity_tensor": null, "electronic_permittivity_tensor": [[3.1, 0, 0], [0, 3.1, 0], [0, 0, 3.32]], "born_charges_e": [{"site": "La", "mean": 3.87, "tensor": [[3.72, -0.02, 0], [0.02, 3.72, 0], [0, 0, 4.18]]}, {"site": "O", "mean": -1.63, "tensor": [[-1.07, -0.05, 0], [-0.04, -1.98, 0], [0, 0, -1.84]]}, {"site": "H", "mean": 0.34, "tensor": [[0.19, -0.01, 0], [-0.03, 0.38, 0], [0, 0, 0.44]]}], "infrared_active_frequencies_cm-1": [114, 256, 268, 307, 627, 3795], "permittivity_that_each_adds": null, "other_optical_frequencies_cm-1": [111, 137, 180, 200, 236, 238, 279, 279, 336, 344, 410, 429, 564, 611, 654, 654, 696, 3789, 3794, 3795], "highest_polar_longitudinal_frequency_cm-1": 3799}, "measured": ["The measured highest infrared-active phonon that isn't an LO mode is 3616 cm⁻¹, an O–H stretch, at room temperature, by infrared spectroscopy, on a powder (Yu et al., Nanomaterials, 2020).", "A measured frequency includes anharmonicity, which a harmonic one leaves out, and a mode that the measurement doesn't see can lie higher.", "Measured: highest zone-centre phonon 3616 cm⁻¹ (hexagonal, powder, FT-IR).", "Measured: refractive index 1.76 (at 589 nm, only one index listed).", "Measured: refractive index 1.76 (at 589 nm)."], "ground_state": {"method": "r²SCAN", "program": "dft", "energy_above_hull_meV_per_atom": 0, "magnetic_order": "none"}, "notes_on_the_results": {"notes": ["The static permittivity is too unsure to count as a result. It rests on a polar vibration so soft, at 114 cm⁻¹, that a small error in the forces would change it by more than a fifth. As calculated, the static permittivity would be 8.34 in the plane of a and b and 75.0 along c, with a mean of 30.6. The polar vibrations' mean frequency, weighted by what each adds and taken over inverse squares, is only roughly 120 cm⁻¹.", "The lowest optical vibration's kinetic energy is 96% La, and the highest one's 94% H.", "The structure's symmetry forbids piezoelectricity."]}, "run_times": {"this_property": ["r²SCAN DFPT Γ-point phonons, permittivity and Born charges with their ground state (14 atoms, 96 k-points, further k-points of its own for the field's response): 15 s on 16 vCPUs (AMD EPYC)."]}}